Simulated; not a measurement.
{"formula": "BaMnO3", "space_group": "P6_3/mmc", "property": "relaxed structure and ground state", "method": {"name": "AM05", "program": "VASP 6.6.1", "in_general": "The crystal is relaxed with density functional theory in VASP, a plane-wave PAW code, using AM05, a GGA functional, with spin. DFT starts from a learned potential's guess (PET-MAD or PET-OMat) where that lies near the starting structure, and from the starting structure too where the guess goes far. A few collinear magnetic orders are tried wherever a moment survives, and the relaxation keeps the starting symmetry unless such an order lowers it. All this is at 0 K, for perfectly ordered crystals, without zero-point energy, spin–orbit coupling, a Hubbard U or long-range dispersion forces. VASP gives the energies, forces and stresses, and our own optimiser moves the atoms and the cell, with the stress corrected for the finite cutoff."}, "structure": {"cell": {"a": 5.671, "c": 4.746}, "sites": [["Ba", "2c", "1/3", "2/3", 0.25], ["Mn", "2a", 0, 0, 0], ["O", "6h", 0.8505, 0.701, 0.25]], "relaxed_in": "AM05", "starting_structure": "a calculated one from the Materials Project", "before_relaxation": {"space_group": "P6_3mc", "cell": {"a": 5.721, "c": 4.882}, "sites": [["Ba", "2b", "1/3", "2/3", 0], ["Mn", "2a", 0, 0, 0.2344], ["O", "6c", 0.1477, 0.8523, 0.4842]]}}, "values": {"volume_Å3_per_atom": 13.22, "density_g_per_cm3": 6.04, "band_gap_eV": 1.59, "least_direct_gap_eV": 1.77, "magnetic_order": "antiferromagnetic", "net_spin_moment_μB_per_formula_unit": 0.0, "largest_atomic_spin_moment_μB": 2.11}, "measured": ["Measured at an unlisted temperature: a = 5.699 Å and c = 4.815 Å (Cussen and Battle, Chemistry of Materials 12, 831, 2000; COD 4002228). The relaxed volume is 2.4% smaller. In the measured cell, the relaxed fractional coordinates put every atom within 0.01 Å of its measured place."], "notes_on_the_results": {"notes": ["Relaxed BaMnO₃: space group P6_3/mmc, 10 atoms in the primitive cell, 13.22 Å³ per atom, 6.04 g/cm³", "The crystal began in space group P6_3mc with 10 atoms in the primitive cell, and ended within 0.03 Å of this higher symmetry.", "Neighbours: Ba has 12 O (6 at 2.84 and 6 at 2.98 Å) [BaO₁₂ anticuboctahedron]. Mn has 6 O at 1.89 Å and 2 Mn at 2.37 Å [MnO₆ octahedron, angles 85 to 95°]. O has 2 Mn at 1.89 Å (78° apart) and 4 Ba (2 at 2.84 and 2 at 2.98 Å). The shortest Ba–Mn distance is 3.48 Å.", "DFT ends in this structure both from the starting structure and from a learned potential's guess.", "Elemental O couldn't be calculated in AM05, so there is no formation energy.", "Magnetism: antiferromagnetic, with no net moment. Spins are opposed in all of the Mn–Mn pairs at 2.37 Å. The spins form alternating (102) layers, 2.1 Å apart. The moments within atomic spheres, whose radii are about 0.4 of each atom's shortest bond and so grow with it, are Mn ±2.11 μB.", "This is the lowest state found from 18 collinear starts. On one structure close to the final one, rougher runs with fewer k-points give the states these energies in meV per Mn, by the share of Mn–Mn pairs that are opposed: this order (all at 2.37 Å and 2/3 at 5.67 Å), −290; all at 2.37 Å and none at 5.67 Å, −287; half at 2.37 Å and 2/3 at 5.67 Å, −156; half at 2.37 Å and none at 5.67 Å, −151; parallel, 0. With each relaxed and with the full k-points, this state lies 293 meV per Mn below parallel spins. The list leaves out further states, from −4.3 up. In the list, the state at 0 is a metal.", "Band gap (AM05): 1.59 eV, indirect. The least direct gap is 1.77 eV. That is in the zone of the magnetic cell, which is twice as large as the crystal's primitive cell and folds its bands."]}, "run_times": {"this_calculation": ["The learned potential PET-OMat, first guess at the structure, which DFT may not use (10 atoms): 10 s on 4 vCPUs (Intel Xeon).", "VASP, AM05 single point, 26 runs (10 atoms): from 20 s (150 k-points, light settings) to 2.2 min (392 k-points, spin-polarised) on 16 vCPUs, summing to 24 min.", "VASP, AM05 single point, 22 runs (20 atoms, spin-polarised, light settings): from 56 s (75 k-points) to 4.6 min (108 k-points) on 32 vCPUs, summing to 57 min.", "The learned potential PET-OMat, finite-difference Hessian to precondition DFT's relaxation, 23 runs: from 7 s (10 atoms) to 11 s (20 atoms) on 4 vCPUs (Intel Xeon), summing to 3.7 min.", "VASP, AM05 relaxation, 7 runs (10 atoms, spin-polarised): from 2.4 min (162 k-points, 3 steps) to 8.3 min (80 k-points, 10 steps) on 16 vCPUs, summing to 29 min.", "VASP, AM05 relaxation, 16 runs (20 atoms, spin-polarised): from 3.4 min (16 k-points, 3 steps) to 12 min (45 k-points, 10 steps) on 32 vCPUs, summing to 1.9 h.", "VASP, AM05 single point with band energies (20 atoms, 80 k-points, bands at 101 k-points, spin-polarised): 13 min on 32 vCPUs (AMD EPYC).", "Together these used 112 vCPU-hours."]}}